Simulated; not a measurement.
{"formula": "CuInSe2", "space_group": "I-42d", "property": "sound speeds, the Debye temperature, and rough estimates of the thermal conductivity", "method": {"name": "Christoffel's equation for sound, starting from the crystal as relaxed in vdW-DF3-opt2", "program": "VASP 6.6.1", "run_in": "vdW-DF3-opt2", "by_quantity": ["Debye temperature, longitudinal speed of sound, transverse speed of sound: vdW-DF3-opt2, from the elastic constants"], "in_general": "The elastic constants, from strained cells in the ground state's own method, give the speeds and the Debye temperature. Cahill's model gives the conductivity of a glass, and Slack's formula a rough one for the crystal, with no scattering calculated and the anharmonicity guessed from Poisson's ratio. In our test on 51 measured crystals, with r²SCAN's elastic constants, Slack's was typically off by a factor of 2.6, either way. The ground state's own program gives the stresses. Our own scripts fit the elastic constants to them, and apply the published formulas."}, "values": {"longitudinal_sound_speed_of_a_polycrystal_in_km/s": 3.89, "shear_sound_speed_of_a_polycrystal_in_km/s": 1.91, "Debye_mean_of_the_sound_speeds_in_km/s": 2.12, "highest_sound_speed_in_any_direction_in_km/s": 4.15, "lowest_sound_speed_in_any_direction_in_km/s": 1.45, "acoustic_impedance_of_a_polycrystal_in_MRayl": 21.9, "Debye_temperature_from_the_elastic_constants_in_K": 216, "least_lattice_thermal_conductivity_at_300_K_by_Cahill's_model_in_W/(m_K)": 0.48, "lattice_thermal_conductivity_at_300_K_by_Slack's_formula_in_W/(m_K)": null}, "structure": {"cell": {"a": 5.821, "c": 11.721}, "sites": [["Cu", "4a", 0, 0, 0], ["In", "4b", 0, 0, 0.5], ["Se", "8d", 0.2176, 0.25, 0.125]], "relaxed_in": "vdW-DF3-opt2", "starting_structure": "a measured one from the Crystallography Open Database"}, "notes_on_the_results": {"notes": ["Sound, from the elastic constants by VASP's vdW-DF3-opt2: in a polycrystal 3.89 km/s lengthwise and 1.91 in shear, from a bulk modulus of 57.8 GPa, a shear modulus of 20.5 GPa and a density of 5.62 g/cm³. Its acoustic impedance is 21.9 MRayl.", "The three waves' speeds in km/s are 3.61, 2.29 and 2.29 along a; 3.64, 2.29 and 2.29 along c. Over all directions they range from 1.45 to 4.15.", "Debye temperature: 216 K, from a mean speed of 2.12 km/s, which is over the single crystal's directions and weights the slowest waves most.", "Cahill's model gives 0.48 W/(m K) at 300 K for the conductivity that its lattice would have as a glass, which is roughly the least that it could have.", "In vdW-DF3-opt2 it is a metal, whose electrons carry and scatter heat, so Slack's estimate is left out."]}, "run_times": {"this_calculation": ["The learned potential PET-OMat, finite-difference Hessian to precondition DFT's relaxation, 4 runs (8 atoms): 15 to 16 s each on 4 vCPUs (AMD EPYC), summing to 63 s.", "VASP, vdW-DF3-opt2 relaxation in a fixed cell for the elastic constants, 4 runs (8 atoms, 12×12×12 k-mesh, 3 steps): 15 to 35 min each on 16 vCPUs, summing to 1.7 h.", "Together these used 27 vCPU-hours."]}}